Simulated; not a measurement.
{"formula": "Ca2CoPtO6", "space_group": "P-1", "property": "plasma frequency and Fermi velocity", "method": {"name": "r²SCAN+U (U = 2.3 eV on Co)", "program": "The DFT code and BoltzTraP2 26.3.1", "known_error": "In our tests on 28 metals, its plasma frequencies missed the measured ones by 13% in the median and were mostly too high, most of all in the magnets Fe and FeSn, at 1.7 and 2.6 times the measured."}, "notes": ["BoltzTraP2 interpolated the bands from 1298 irreducible k-points. The sums over the Fermi surface are at 300 K, without spin–orbit coupling. The plasma frequency is Drude's, unscreened. All electrons are taken to have one mean free path λ, which isn't calculated. Correlations that make electrons heavier are left out.", "These figures depend on the U, and this method can leave a real Mott insulator metallic.", "These are the figures of the magnetic order that is given, and can change much with that order.", "The remaining notes are on the crystal's structure and ground state.", "A non-collinear magnetic order, of which none was calculated, may be lower.", "r²SCAN+U can choose the wrong magnetic order, or give one to a crystal that really has none."], "caution": "The crystal's structure or ground state is in some doubt; see the notes after the results.", "values": {"plasma_frequency_eV": 1.05, "rms_fermi_velocity_1e5_m_per_s": 0.95, "resistivity_times_mean_free_path_1e-16_ohm_m2": 46.6, "lowest_plasma_frequency_eV": 0.64, "highest_plasma_frequency_eV": 1.31, "resistivity_times_mean_free_path_along_best_axis_1e-16_ohm_m2": 31.0, "resistivity_times_mean_free_path_along_worst_axis_1e-16_ohm_m2": 107}, "structure": {"cell": {"a": 5.363, "b": 5.409, "c": 5.439, "alpha": 119.42, "beta": 90.99, "gamma": 118.69}, "sites": [["Ca", "2i", 0.2664, 0.522, 0.7671], ["Co", "1a", 0, 0, 0], ["Pt", "1f", 0.5, 0, 0.5], ["O", "2i", 0.1541, 0.894, 0.6486], ["O", "2i", 0.3014, 0.0071, 0.1951], ["O", "2i", 0.3048, 0.5049, 0.1904]], "relaxed_in": "r²SCAN+U (U = 2.3 eV on Co)", "starting_structure": "a calculated one from the Alexandria database"}, "ground_state": {"method": "r²SCAN+U", "program": "dft", "energy_above_hull_meV_per_atom": 98, "magnetic_order": "antiferromagnetic", "kind_of_order_is_decided_in_this_method": false}, "notes_on_the_results": {"notes": ["The plasma frequency is 1.31 eV at 9° from [110], 1.09 at 11° from [1−10] and 0.64 at 13° from the normal to the ab plane, with a root mean square of 1.05. On their own k-mesh, these sums have 0.53 states per eV and atom at the Fermi level.", "The resistivity times λ is 31.0 × 10⁻¹⁶ Ω m² at 11° from [110], 43.9 at 14° from [1−10] and 107 at 14° from the normal to the ab plane, with a harmonic mean of 46.6.", "The remaining notes are on the crystal's structure and ground state.", "The magnetic order is undecided, since the lowest states are too close to rank with confidence.", "In its magnetic order, a distortion shifts atoms by up to 0.02 Å, which is averaged out in the structure that is given.", "The crystal comes out as a metal with its U, which suits insulators: a U favours moments, and an order of charges or orbitals that would open a gap can be missed."]}, "run_times": {"this_property": ["r²SCAN+U single point with band energies, 7 runs (20 atoms, 405 k-points, spin-polarised): from 1.8 min (bands at 433 k-points) to 3.0 min (bands at 320 k-points) on 16 vCPUs (AMD EPYC), summing to 18 min.", "BoltzTraP2, band interpolation and Boltzmann transport, 3 runs (20 atoms, 10 bands): from 3 s (181 irreducible k-points) to 8 s (1,298 irreducible k-points) on 4 vCPUs (AMD EPYC), summing to 15 s.", "Together these used 4.9 vCPU-hours."]}}